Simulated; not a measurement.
{"material": "amorphous Hf₀.₈Sr₀.₂O₁.₈ on 4H-SiC", "family": "amorphous insulators on GaN and silicon carbide", "design": {"channel": "4H-SiC", "host": "Hf", "guest": "Sr", "share": 0.2, "nitrogen": 0}, "what": "one cell of amorphous Hf₀.₈Sr₀.₂O₁.₈", "formula": "Hf28Sr7O63", "method": "Quenched from the melt with the learned potential PET-MAD, which also gave the vibrations, and relaxed with its cell in r²SCAN (our DFT code). The gap with vibrations is from one snapshot, so its difference from the gap at rest is noisy. A gap is at Γ. It passes over one filled level for every 20 anions, and up to as many empty ones that are spread over fewer than ten atoms. The optical permittivity is from r²SCAN in VASP.", "check_against_measurements": {"summary": "Barriers for holes were compared with 18 photoemission values from three groups, mostly of simple oxides on GaN. A change of insulator within one group's values was 0.63 eV off, against 1.03 eV for predicting no change, but among the metal oxides alone it was hardly better than predicting no change. Barriers for electrons failed the same check (1.6 eV off, no better than no change), and oxynitrides, the interface's own dipole and the other properties are unchecked.", "properties": {"barrier for holes": {"bar": "missed, with an error in a change of 0.63 eV, where 0.5 was allowed and predicting no change gives 1.03", "least_change_taken_as_resolved": "0.65 eV"}}, "failed": {"barrier for electrons": "an error in a change of 1.63 eV, against a bar of 0.50 and 1.60 for predicting no change"}}, "known_limit": "Against 12 measured cases on GaN and SiC, ten of this method's conduction edges were within about 0.8 eV, as often high as low. MgO's was about 3 eV too low, and that of an oxide of Al and Ti 1.5 eV too high. So a change in the barrier for electrons between insulators was no better than predicting none.", "caveats": ["By our own rule, a cell is partly crystallised if its cations' strongest Bragg peak is over half a perfect crystal's. Glassy ones have 0.15 to 0.4 of it, and some lie between.", "The hybrid's gaps of these glasses can miss those of real films by about 2 eV either way. Silica's is 9.9 eV against a measured 8.9 (Afanas'ev and Stesmans, 2000), and MgO's barriers on GaN are 2.3 eV for holes and 0.1 for electrons, against a measured 1.2 and 2.8 (Supardan and colleagues, 2019)."], "quench_ps": 14.1, "partly_crystallised": false, "density_g_cm3": 7.608, "optical_permittivity_zz": 3.635, "gap_ev": {"r2scan": 4.342, "hse06": 5.322, "dielectric_dependent_pbe0": 6.301, "dielectric_dependent_pbe0_with_vibrations": 6.239}, "cations": {"Hf": {"anions_around": 6.214, "median_bond_angstrom": 2.103}, "Sr": {"anions_around": 6.429, "median_bond_angstrom": 2.561}}, "largest_force_left_ev_angstrom": 0.048, "structure_from_learned_potential": {"lattice_angstrom": [[11.293, 0.0, 0.0], [0.0, 11.293, 0.0], [0.0, 0.0, 11.293]], "sites_fractional": [["O", 0.6702, 0.7562, 0.2595], ["Hf", 0.0087, 0.9609, 0.3117], ["Hf", 0.0658, 0.6134, 0.0479], ["O", 0.8393, 0.505, 0.5524], ["Hf", 0.448, 0.6815, 0.5434], ["Hf", 0.9698, 0.7765, 0.8094], ["O", 0.5105, 0.9194, 0.3087], ["O", 0.5199, 0.0264, 0.0505], ["Sr", 0.4511, 0.0532, 0.6002], ["O", 0.6169, 0.2512, 0.2479], ["O", 0.3357, 0.8116, 0.5611], ["O", 0.4865, 0.2217, 0.4428], ["O", 0.1048, 0.8546, 0.4311], ["O", 0.962, 0.4565, 0.0136], ["Sr", 0.9535, 0.6898, 0.4866], ["Hf", 0.6918, 0.547, 0.6413], ["O", 0.206, 0.2183, 0.6935], ["O", 0.8044, 0.8926, 0.5466], ["O", 0.5836, 0.5386, 0.481], ["Hf", 0.8951, 0.0243, 0.6313], ["O", 0.385, 0.1142, 0.2573], ["Hf", 0.7009, 0.8903, 0.3935], ["O", 0.6309, 0.0367, 0.4695], ["O", 0.0503, 0.0797, 0.9722], ["O", 0.251, 0.036, 0.4956], ["O", 0.9616, 0.6225, 0.1927], ["O", 0.2686, 0.984, 0.9942], ["O", 0.7785, 0.2762, 0.4294], ["O", 0.1375, 0.3393, 0.9024], ["Hf", 0.3074, 0.358, 0.9687], ["O", 0.937, 0.1204, 0.2345], ["Hf", 0.9426, 0.2437, 0.357], ["O", 0.4184, 0.6746, 0.3699], ["Hf", 0.5537, 0.3877, 0.1365], ["O", 0.3696, 0.5453, 0.6343], ["O", 0.7116, 0.3669, 0.0496], ["O", 0.7004, 0.0045, 0.2422], ["Hf", 0.3215, 0.2687, 0.325], ["Hf", 0.3587, 0.6383, 0.0549], ["O", 0.6785, 0.4684, 0.2753], ["O", 0.443, 0.4841, 0.9778], ["Hf", 0.1822, 0.8935, 0.5982], ["Hf", 0.1775, 0.0764, 0.8344], ["O", 0.0701, 0.0412, 0.6687], ["Hf", 0.6115, 0.3538, 0.4178], ["Sr", 0.0635, 0.258, 0.1], ["O", 0.8472, 0.9094, 0.7665], ["Hf", 0.1041, 0.9081, 0.0436], ["O", 0.1356, 0.2227, 0.3454], ["O", 0.9975, 0.2868, 0.5313], ["Hf", 0.8288, 0.4725, 0.1367], ["Sr", 0.669, 0.2984, 0.8466], ["O", 0.3694, 0.386, 0.7944], ["O", 0.3733, 0.679, 0.8839], ["O", 0.1942, 0.74, 0.0834], ["O", 0.7995, 0.6831, 0.7119], ["Hf", 0.5728, 0.6161, 0.3068], ["Hf", 0.0167, 0.4423, 0.8295], ["O", 0.5563, 0.6802, 0.6973], ["Sr", 0.8187, 0.0572, 0.0684], ["O", 0.1546, 0.969, 0.2106], ["O", 0.9356, 0.3726, 0.2437], ["Sr", 0.3041, 0.8648, 0.319], ["O", 0.9629, 0.7604, 0.998], ["Hf", 0.6912, 0.827, 0.6764], ["O", 0.2723, 0.2745, 0.1374], ["Hf", 0.8397, 0.7621, 0.1492], ["Hf", 0.4576, 0.5466, 0.8018], ["O", 0.287, 0.9742, 0.7348], ["Hf", 0.2582, 0.3907, 0.6541], ["Hf", 0.3686, 0.1161, 0.0706], ["Hf", 0.1414, 0.1696, 0.53], ["O", 0.9504, 0.9131, 0.1438], ["O", 0.4381, 0.7932, 0.0946], ["O", 0.3044, 0.1817, 0.9122], ["O", 0.0976, 0.8886, 0.8581], ["Hf", 0.8398, 0.3273, 0.6007], ["O", 0.4958, 0.5696, 0.1599], ["O", 0.6139, 0.7754, 0.5072], ["Hf", 0.5599, 0.0996, 0.3197], ["O", 0.2222, 0.5111, 0.0512], ["O", 0.2696, 0.3132, 0.4959], ["O", 0.6232, 0.4902, 0.7967], ["O", 0.8099, 0.1633, 0.6805], ["Hf", 0.5792, 0.8851, 0.1412], ["O", 0.5769, 0.9393, 0.7363], ["O", 0.0471, 0.6132, 0.8604], ["O", 0.1073, 0.4638, 0.6783], ["O", 0.0535, 0.7779, 0.6523], ["O", 0.8702, 0.8316, 0.3318], ["O", 0.4448, 0.3943, 0.2972], ["O", 0.8615, 0.3812, 0.7735], ["Sr", 0.4244, 0.8836, 0.8753], ["O", 0.4735, 0.2675, 0.0314], ["O", 0.9728, 0.0695, 0.4618], ["O", 0.7269, 0.8632, 0.0476], ["O", 0.7552, 0.6193, 0.088], ["O", 0.657, 0.3614, 0.6045]]}, "structure_after_r2scan": {"lattice_angstrom": [[10.949, -0.164, -0.027], [-0.164, 11.862, 0.19], [-0.027, 0.19, 11.129]], "sites_fractional": [["O", 0.6604, 0.7723, 0.2734], ["Hf", 0.0119, 0.964, 0.3076], ["Hf", 0.0595, 0.6196, 0.0469], ["O", 0.8561, 0.5002, 0.5548], ["Hf", 0.455, 0.6876, 0.5389], ["Hf", 0.9725, 0.7756, 0.8082], ["O", 0.5037, 0.9318, 0.3119], ["O", 0.526, 0.0239, 0.0418], ["Sr", 0.469, 0.0141, 0.5793], ["O", 0.613, 0.25, 0.2355], ["O", 0.3347, 0.8117, 0.558], ["O", 0.4867, 0.1969, 0.4383], ["O", 0.1092, 0.8621, 0.4273], ["O", 0.9353, 0.4877, 0.0068], ["Sr", 0.9596, 0.6934, 0.4919], ["Hf", 0.7067, 0.5466, 0.6404], ["O", 0.1936, 0.2218, 0.7022], ["O", 0.8089, 0.8869, 0.5523], ["O", 0.6169, 0.5911, 0.4854], ["Hf", 0.8856, 0.0258, 0.6316], ["O", 0.3898, 0.1177, 0.2399], ["Hf", 0.7037, 0.896, 0.3983], ["O", 0.6608, 0.047, 0.4581], ["O", 0.042, 0.0661, 0.9617], ["O", 0.2511, 0.0449, 0.4944], ["O", 0.9571, 0.6204, 0.1994], ["O", 0.2764, 0.9929, 0.9865], ["O", 0.7776, 0.2686, 0.4276], ["O", 0.1144, 0.3577, 0.9183], ["Hf", 0.2922, 0.3676, 0.9711], ["O", 0.9355, 0.111, 0.2258], ["Hf", 0.9381, 0.23, 0.3491], ["O", 0.431, 0.6759, 0.3655], ["Hf", 0.537, 0.3865, 0.138], ["O", 0.3713, 0.545, 0.6276], ["O", 0.6966, 0.3977, 0.0528], ["O", 0.7055, 0.0007, 0.2313], ["Hf", 0.3254, 0.2542, 0.3297], ["Hf", 0.3605, 0.6333, 0.058], ["O", 0.6755, 0.455, 0.2908], ["O", 0.4387, 0.4837, 0.9801], ["Hf", 0.1869, 0.9003, 0.5945], ["Hf", 0.1773, 0.0754, 0.831], ["O", 0.0662, 0.0389, 0.6694], ["Hf", 0.6068, 0.3348, 0.4155], ["Sr", 0.0784, 0.2241, 0.1009], ["O", 0.85, 0.907, 0.773], ["Hf", 0.1144, 0.9041, 0.0426], ["O", 0.1364, 0.2136, 0.3384], ["O", 0.999, 0.2822, 0.5199], ["Hf", 0.8259, 0.4746, 0.1526], ["Sr", 0.6574, 0.3069, 0.86], ["O", 0.3586, 0.3911, 0.7969], ["O", 0.3835, 0.6763, 0.8859], ["O", 0.1929, 0.7444, 0.087], ["O", 0.815, 0.6827, 0.7077], ["Hf", 0.5917, 0.612, 0.2969], ["Hf", 0.0046, 0.4579, 0.8309], ["O", 0.5643, 0.6776, 0.7015], ["Sr", 0.8257, 0.0312, 0.0359], ["O", 0.1628, 0.9751, 0.2055], ["O", 0.9323, 0.3527, 0.2263], ["Sr", 0.3029, 0.8441, 0.307], ["O", 0.9478, 0.7526, 0.9979], ["Hf", 0.6905, 0.82, 0.6864], ["O", 0.2945, 0.2999, 0.1461], ["Hf", 0.8363, 0.7602, 0.161], ["Hf", 0.4555, 0.5479, 0.7985], ["O", 0.2939, 0.9833, 0.7309], ["Hf", 0.2533, 0.3888, 0.6505], ["Hf", 0.3841, 0.1245, 0.0596], ["Hf", 0.1403, 0.1675, 0.535], ["O", 0.9564, 0.9044, 0.1412], ["O", 0.4371, 0.7857, 0.103], ["O", 0.267, 0.1962, 0.935], ["O", 0.1068, 0.8834, 0.8603], ["Hf", 0.8428, 0.3267, 0.5964], ["O", 0.4799, 0.5547, 0.1719], ["O", 0.5894, 0.8202, 0.5252], ["Hf", 0.5717, 0.0979, 0.3068], ["O", 0.2144, 0.5214, 0.0519], ["O", 0.271, 0.3055, 0.4986], ["O", 0.6193, 0.4863, 0.7908], ["O", 0.8135, 0.1657, 0.6784], ["Hf", 0.5759, 0.8868, 0.1447], ["O", 0.586, 0.9307, 0.7496], ["O", 0.0532, 0.6217, 0.8557], ["O", 0.1022, 0.4605, 0.6779], ["O", 0.061, 0.7835, 0.6516], ["O", 0.8734, 0.8323, 0.3344], ["O", 0.4493, 0.3843, 0.3194], ["O", 0.8523, 0.3821, 0.7713], ["Sr", 0.4166, 0.8776, 0.877], ["O", 0.4829, 0.2683, 0.0098], ["O", 0.9682, 0.0674, 0.46], ["O", 0.7214, 0.8477, 0.0497], ["O", 0.7269, 0.6183, 0.1519], ["O", 0.6545, 0.3719, 0.5896]]}, "run_times": ["r²SCAN and HSE06 on the channel's crystal in our DFT code (8 atoms): 8 s on 16 vCPUs (Intel Xeon).", "melt, quench and vibrations of the glass with PET-MAD, 6 runs (98 atoms): 1,876 to 2,606 s each on 4 vCPUs (AMD EPYC).", "r²SCAN relaxation of the glass in our DFT code, 6 runs (98 atoms): 123 to 429 s each on 16 vCPUs (AMD EPYC, Intel Xeon).", "levels of the glass in our DFT code, once with HSE06 and twice with dielectric-dependent PBE0, 6 runs (98 atoms): 647 to 1,351 s each on 16 vCPUs (AMD EPYC, Intel Xeon).", "melt and quench of the insulator on the channel with PET-MAD, 10 runs (278 atoms): 771 to 1,670 s each on 16 vCPUs (AMD EPYC, Intel Xeon).", "r²SCAN relaxation of the stack in our DFT code, 10 runs (374 atoms): 268 to 513 s each on 16 vCPUs (AMD EPYC, Intel Xeon)."]}